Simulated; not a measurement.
{"formula": "UN", "space_group": "Fm-3m", "property": "relaxed structure and ground state", "method": {"name": "r²SCAN0", "program": "dft", "in_general": "The crystal is relaxed with density functional theory in a plane-wave PAW code, using r²SCAN0, a hybrid of r²SCAN with a quarter of exact exchange, with spin. DFT starts from a learned potential's guess (PET-MAD or PET-OMat) where that lies near the starting structure, and from the starting structure too where the guess goes far. A few collinear magnetic orders are tried wherever a moment survives, and the relaxation keeps the starting symmetry unless such an order lowers it. All this is at 0 K, for perfectly ordered crystals, without zero-point energy, spin–orbit coupling, a Hubbard U or long-range dispersion forces. Here r²SCAN relaxes each crystal first and searches its magnetic orders. r²SCAN0 then relaxes it again on a coarser k-mesh, and its energy is corrected to the usual mesh by the change that r²SCAN shows between the two. In HSE06, where we tested it, that leaves an error of about 2 meV per atom in an insulator, and up to 20 in a metal. Where both functionals give a crystal no moments and a gap of over 0.15 eV, and r²SCAN shows that the coarser mesh displaces its structure, that is corrected in the same way.", "caveats": ["Elemental U has several states of the f electrons in r²SCAN0, and we haven't checked that the lowest is found. So a formation energy is less sure than usual.", "The moments on uranium are the spins alone, without the orbital moment, which opposes the spin and is usually as large or larger. The real moments on uranium, and their order, may be quite different, and in many such metals they vanish."]}, "notes": ["The moments on uranium are the spins alone, without the orbital moment, which opposes the spin and is usually as large or larger. The real moments on uranium, and their order, may be quite different, and in many such metals they vanish.", "Uranium has no stable isotope, so this crystal is radioactive.", "r²SCAN0 began from r²SCAN's result, and ran on a coarser k-mesh. Its energy is corrected to the usual mesh by the change that r²SCAN shows between the two, which in a metal leaves it uncertain by 5 to 20 meV per atom.", "Elemental U has several states of the f electrons in r²SCAN0, and we haven't checked that the lowest is found. So a formation energy is less sure than usual."], "values": {"volume_Å3_per_atom": 15.31, "density_g_per_cm3": 13.67, "formation_energy_eV_per_atom": -2.015, "band_gap_eV": 0.0, "magnetic_order": "antiferromagnetic", "net_spin_moment_μB_per_formula_unit": 0.0, "largest_atomic_spin_moment_μB": 1.78}, "structure": {"cell": {"a": 4.966}, "sites": [["U", "4a", 0, 0, 0], ["N", "4b", 0.5, 0.5, 0.5]], "relaxed_in": "r²SCAN0", "starting_structure": "a measured one from the Crystallography Open Database", "before_relaxation": {"space_group": "Fm-3m", "cell": {"a": 4.89}, "sites": [["U", "4a", 0, 0, 0], ["N", "4b", 0.5, 0.5, 0.5]]}}, "measured": ["Measured at an unlisted temperature: a = 4.890 Å (Monatshefte für Chemie 110, 1109, 1979; COD 1537957). The relaxed volume is 4.7% larger."], "notes_on_the_results": {"notes": ["Relaxed UN: space group Fm-3m, 2 atoms in the primitive cell, 15.31 Å³ per atom, 13.67 g/cm³", "Neighbours: U has 6 N at 2.48 Å and 12 U at 3.51 Å [UN₆ octahedron]. N has 6 U at 2.48 Å.", "Formation energy: −2.015 eV per atom, from α-U (space group Cmcm) and N₂ molecules.", "Magnetism: undecided, since r²SCAN0 can't rank its best parallel and opposed orders. The results here are for the one that is antiferromagnetic, with no net moment. Spins are opposed in half of the U–U pairs at 3.51 Å and in all at 4.97 Å. The spins form alternating (111) layers, 2.9 Å apart. The pairs that N bridges at over 140° are U–N–U at 4.97 Å (180°), all opposed. The moments within atomic spheres, whose radii are about 0.4 of each atom's shortest bond and so grow with it, are U ±1.78 μB. r²SCAN searched the magnetic orders from seven collinear starts, and its best with opposed spins was then relaxed in r²SCAN0, as were parallel spins. In r²SCAN0 it lies 17.3 meV per U below them, give or take 40 on these k-meshes, which is too little to rank them. The order that can't be ranked against this one has a net moment. In r²SCAN itself, the best order with opposed spins lies 16.4 meV per U below parallel spins.", "The d or f electrons can settle in several states. Started from orbitals that a U had ordered, they end 61 meV per atom lower than from the usual start, before r²SCAN0 moves any atom, and that state is given. The U itself isn't in the result.", "This state strains the crystal by up to 2.3%, which is averaged out in the structure above. Before that averaging, U has 6 N (4 at 2.46 and 2 at 2.54 Å).", "r²SCAN had relaxed the crystal to 14.80 Å³ per atom.", "Band gap (r²SCAN0): none, so it is a metal."]}, "run_times": {"this_calculation": ["r²SCAN single point, 12 runs: from 3 s (2 atoms, 7×7×7 k-mesh, spin-polarised) to 91 s (4 atoms, 864 k-points, spin-polarised) on 4 vCPUs, summing to 4.9 min.", "r²SCAN single point (4 atoms, 3,610 k-points, spin-polarised): 81 s on 16 vCPUs (AMD EPYC).", "r²SCAN relaxation, 3 runs (2 atoms, spin-polarised): from 31 s (15×15×15 k-mesh, 5 steps) to 77 s (20×20×20 k-mesh, 5 steps) on 4 vCPUs (Intel Xeon), summing to 2.6 min.", "r²SCAN relaxation, 3 runs (spin-polarised): from 32 s (8 atoms, 400 k-points, 6 steps) to 80 s (4 atoms, 4,000 k-points, 4 steps) on 16 vCPUs (Intel Xeon), summing to 2.5 min.", "r²SCAN+U single point, 15 runs: from 3 s (2 atoms, 7×7×7 k-mesh, spin-polarised) to 30 s (2 atoms, 19×19×19 k-mesh, spin-polarised) on 4 vCPUs (AMD EPYC), summing to 3.4 min.", "r²SCAN+U single point (4 atoms, 4,000 k-points, spin-polarised): 77 s on 16 vCPUs (AMD EPYC).", "r²SCAN+U search for the lowest filling of the orbitals, 2 runs (spin-polarised, light settings): 5 s (4 atoms, 49 k-points) and 10 s (2 atoms, 5×5×5 k-mesh) on 4 vCPUs (AMD EPYC).", "r²SCAN0 single point, 4 runs (spin-polarised): from 1.8 min (2 atoms, 12×12×12 k-mesh) to 18 min (4 atoms, 864 k-points) on 16 vCPUs, summing to 31 min.", "PBEsol+U single point, 9 runs (spin-polarised): from 1 s (2 atoms, 5×5×5 k-mesh) to 5 s (4 atoms, 49 k-points) on 4 vCPUs (AMD EPYC), summing to 26 s.", "PBEsol+U search for the lowest filling of the orbitals, 2 runs (spin-polarised, light settings): 7 s (2 atoms, 5×5×5 k-mesh) and 13 s (4 atoms, 49 k-points) on 4 vCPUs (AMD EPYC).", "r²SCAN0 relaxation, 2 runs (spin-polarised, 6 steps): 7.4 min (2 atoms, 12×12×12 k-mesh) and 38 min (4 atoms, 864 k-points) on 16 vCPUs (AMD EPYC).", "Together these used 22 vCPU-hours."]}}